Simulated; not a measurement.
{"formula": "Cs3Zr2I9", "space_group": "P6_3/mmc", "property": "refractive index and optical absorption", "method": {"name": "r²SCAN+rVV10 by independent particles, moved to HSE06's gap, without excitons, local fields, phonons or spin–orbit coupling", "program": "dft", "known_error": "In our tests on 54 crystals with direct gaps over 1.2 eV, it missed the refractive index measured below the gap by 3% on average, while Abbe numbers were about a quarter too high, and absorption near the edge was often only half the measured."}, "notes": ["If p, d or f levels of I form a band edge, spin–orbit coupling mixes them, which can brighten a weak or forbidden transition, though not one that parity forbids.", "The onsets share the error of HSE06's gap. In our tests on 150 semiconductors to which it gave 1 to 4 eV, HSE06 missed the measured gap by 0.3 eV on average, and was up to about 1 eV too narrow in ionic ones.", "Coordinates of k are in the reciprocal axes of the conventional cell."], "caution": "Some of these results are doubtful; see the notes after them.", "structure": {"cell": {"a": 8.29, "c": 19.889}, "sites": [["Cs", "2b", 0, 0, 0.25], ["Cs", "4f", "1/3", "2/3", 0.0703], ["Zr", "4f", "1/3", "2/3", 0.6706], ["I", "6h", 0.4937, 0.9874, 0.25], ["I", "12k", 0.1677, 0.3354, 0.5884]], "relaxed_in": "r²SCAN+rVV10", "starting_structure": "a measured one from the Crystallography Open Database"}, "values": {"refractive_index_at_long_wavelengths": 2.23, "electronic_permittivity": 4.98, "refractive_index_at_589_nm": 2.22, "refractive_index_at_589_nm_by_polarisation": {"across c": 2.09, "along c": 2.47}, "birefringence_at_long_wavelengths": 0.177, "birefringence_at_589_nm": 0.379, "abbe_number": null, "onset_of_direct_absorption_at_1_per_μm_eV": 1.35, "onset_above_band_gap_eV": 0.19, "onset_of_direct_absorption_at_10_per_μm_eV": 1.38, "direct_absorption_at_589_nm_per_μm": 1.1, "efficiency_of_an_ideal_solar_cell_0.5_μm_thick_by_direct_absorption_percent": 18.8}, "ground_state": {"method": "r²SCAN+rVV10", "program": "dft", "energy_above_hull_meV_per_atom": 0, "magnetic_order": "none"}, "notes_on_the_results": {"notes": ["Every transition is moved up by 0.59 eV, which makes the least direct gap 1.35 eV, as in HSE06. The band gap in HSE06 is 1.16 eV, and without phonons nothing is absorbed between the two.", "The transition across r²SCAN+rVV10's least direct gap, at a point near k = (0.33, 0, 0), is forbidden or nearly so: its Kane energy 2|p|²/m is under 0.01 eV. The first transition at that point whose mean Kane energy is 1 eV or more lies 2.93 eV higher. But absorption is strong just above that gap, so the transition across the least direct gap doesn't describe the edge.", "Up to 8 eV, the mean ε₂, smoothed by 0.1 eV, has 6 peaks, of which the lowest in energy and the most prominent are 2.6 at 1.4 eV, 4.2 at 2.7 eV, 3.2 at 4.2 eV and 5.5 at 7.7 eV.", "Light of 589 nm lies above the direct gap, so the index there is the real part of a complex one, which we haven't tested and which can change fast with the wavelength. The mean index rises by 0.6290 from 656 to 486 nm, for an Abbe number of 1.9, which doesn't count, since the crystal absorbs at or near those wavelengths.", "Sunlight (AM1.5G) offers 42.1 mA/cm² above the band gap of 1.16 eV, of which a film 500 nm thick on a mirror, with no reflection at its front, absorbs 24.0 by direct transitions. With only the radiative loss of a perfect absorber with that gap, a film's efficiency would be 18.8%.", "The remaining notes are on the crystal's structure and ground state.", "At its size, the gap in r²SCAN+rVV10 is typically 20 to 40% too narrow, by our tests, and can be under half the real one."]}, "run_times": {"this_property": ["HSE06 single point with band energies (28 atoms, 9 k-points, bands at 5 k-points): 54 s on 32 vCPUs (AMD EPYC).", "r²SCAN+rVV10 single point with independent-particle optics (28 atoms, 50 k-points, 419 bands, k·p interpolation between the k-points): 87 s on 16 vCPUs (AMD EPYC).", "r²SCAN+rVV10 single point with independent-particle optics (28 atoms, 50 k-points, 1 k-point for the optics, 70 empty bands): 52 s on 16 vCPUs (AMD EPYC).", "Together these used 66 vCPU-minutes."]}}